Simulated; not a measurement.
{"formula": "BaAuZn", "space_group": "C2/m", "property": "relaxed structure and formation energy", "method": {"name": "r²SCAN", "program": "dft", "known_error": "On alloys and other crystals with few anions or none in our tests, it missed measured formation enthalpies by 0.05 eV per atom and volumes by 1.5% on average. Its competing phases and elements may have used any of our builds. Put on one zero, their energies agreed within 0.13 meV per atom in nine of ten, but about one magnetic run in fifty ended in another state."}, "notes": ["The values with spin–orbit coupling rest on a further run, with no atom moved. All the others leave it out.", "The hull is built from a list of measured and predicted phases of these elements, in the same method. Most of those were relaxed by a learned potential and then loosely by DFT, which in a few left the potential's cell as it was.", "In our tests the cohesive energies of 22 transition metals missed by 0.4 eV per atom on average, and a compound carries its elements' errors in proportion.", "The states at the Fermi level are averaged over about 0.1 eV.", "The formation energy is relative to bcc Ba, fcc Au and hcp Zn."], "caution": "Some of these results are doubtful; see the notes after them.", "structure": {"cell": {"a": 11.78, "b": 4.461, "c": 7.769, "beta": 126.34}, "sites": [["Ba", "4i", 0.0587, 0, 0.2972], ["Au", "4i", 0.3398, 0, 0.2905], ["Zn", "4i", 0.2944, 0, 0.9033]], "relaxed_in": "r²SCAN", "before_relaxation": {"source": "a guess, made by putting other elements into a known structure and scaling its cell", "space_group": "C2/m", "cell": {"a": 11.406, "b": 4.944, "c": 7.859, "beta": 133.11}, "sites": [["Ba", "4i", 0.0502, 0, 0.3038], ["Au", "4i", 0.3281, 0, 0.2639], ["Zn", "4i", 0.3417, 0, 0.897]]}}, "values": {"formation_energy_eV_per_atom": -0.547, "energy_above_hull_meV_per_atom": 43, "cohesive_energy_eV_per_atom": 2.86, "band_gap_eV": 0.0, "states_at_fermi_level_per_eV_per_atom": 0.58, "unenhanced_sommerfeld_coefficient_mJ_per_K2_per_mol_of_atoms": 1.38, "density_g_per_cm3": 8.07, "volume_Å3_per_atom": 27.41, "magnetic_order": "none", "formation_energy_with_spin_orbit_eV_per_atom": -0.555, "band_gap_with_spin_orbit_eV": 0.0, "states_at_fermi_level_with_spin_orbit_per_eV_per_atom": 0.63, "dimensions_of_bonding": 3, "is_polar": false, "nearest_neighbours_Å": {"Au–Zn": 2.63, "Ba–Au": 3.34}, "neighbours": {"Ba": "5 Au (1 at 3.34, 2 at 3.39 and 2 at 3.48 Å), 6 Zn at 3.47 to 3.79 Å and 1 Ba at 3.96 Å", "Au": "3 Zn (2 at 2.63 and 1 at 2.73 Å), 1 Au at 3.21 Å and 5 Ba (1 at 3.34, 2 at 3.39 and 2 at 3.48 Å)", "Zn": "3 Au (2 at 2.63 and 1 at 2.73 Å), 2 Zn at 3.19 Å and 6 Ba at 3.47 to 3.79 Å"}, "lowest_mixture_of_other_formulas": [{"formula": "Ba3Au4Zn2", "space_group": "C2/m", "share_of_atoms": 0.429, "formation_energy_eV_per_atom": -0.676, "structure_is_from": "Alexandria"}, {"formula": "BaAu", "space_group": "Pnma", "share_of_atoms": 0.286, "formation_energy_eV_per_atom": -0.789, "structure_is_from": "the Materials Project"}, {"formula": "BaZn5", "space_group": "Cmcm", "share_of_atoms": 0.286, "formation_energy_eV_per_atom": -0.26, "structure_is_from": "the Materials Project"}], "energy_above_that_mixture_meV_per_atom": 43}, "notes_on_the_results": {"notes": ["DFT reaches this structure both by itself and after a learned potential has taken the relaxation's first steps. No distortion of lower symmetry was looked for, except any that an order of spins or orbitals brings, so the crystal may be unstable against one.", "The crystal's relaxation moved far from the starting structure.", "Another structure of this formula, one from OQMD in space group P6_3/mmc, lies 42 meV per atom below the crystal. That structure has a formation energy of −0.588 eV per atom and 27.8 Å³ per atom, and is listed with 6 atoms in its primitive cell. On its own mesh of k-points, that structure's gap is zero in r²SCAN.", "No lower state came from starting with parallel spins."]}, "run_times": {"relaxation_and_ground_state": ["The learned potential PET-MAD, first guess at the structure, which DFT may not use (6 atoms): 12 s on 4 vCPUs (AMD EPYC).", "r²SCAN single point, 6 runs (6 atoms): from 16 s (60 k-points, spin-polarised) to 37 s (576 k-points) on 4 vCPUs (Intel Xeon), summing to 2.4 min.", "r²SCAN relaxation, 3 runs (6 atoms): from 14 s (240 k-points, 5 steps) to 29 s (240 k-points, 13 steps) on 16 vCPUs (Intel Xeon), summing to 71 s.", "r²SCAN relaxation, 2 runs (6 atoms, 96 k-points): 18 s (2 steps) and 28 s (15 steps) on 4 vCPUs.", "r²SCAN single point with band energies (6 atoms, 288 k-points, bands at 386 k-points): 14 s on 16 vCPUs (Intel Xeon).", "r²SCAN single point with density of states (6 atoms, 135 k-points, 1,080-point k-mesh for the density of states): 12 s on 16 vCPUs (Intel Xeon).", "r²SCAN+SOC single point with density of states (6 atoms, 135 k-points, 1,080-point k-mesh for the density of states): 30 s on 16 vCPUs (Intel Xeon).", "Together these used 47 vCPU-minutes."]}}